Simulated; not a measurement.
{"formula": "NaBaAgGeS4", "space_group": "I-4", "property": "band gap", "method": {"name": "HSE06, without phonons or spin–orbit coupling, but for the values that name the coupling", "program": "dft", "known_error": "In our tests on 80 compounds of Cu or Ag, HSE06 missed the measured gap by 0.35 eV on average, and was usually too narrow."}, "notes": ["Coordinates of k are in the reciprocal axes of the conventional cell."], "values": {"band_gap_eV": 2.71, "gap_type": "indirect, but nearly direct", "valence_top_at": "zone-boundary point k = (0, 0, 1)", "conduction_bottom_at": "Γ", "least_direct_gap_eV": 2.73, "least_direct_gap_at": "zone-boundary point k = (0, 0, 1)", "band_gap_with_spin_orbit_eV": 2.71}, "structure": {"cell": {"a": 6.988, "c": 8.002}, "sites": [["Na", "2a", 0, 0, 0], ["Ag", "2b", 0, 0, 0.5], ["Ba", "2c", 0, 0.5, 0.25], ["Ge", "2d", 0, 0.5, 0.75], ["S", "8g", 0.1777, 0.3054, 0.5945]], "relaxed_in": "r²SCAN", "starting_structure": "a calculated one from the Open Quantum Materials Database"}, "ground_state": {"method": "r²SCAN", "program": "dft", "energy_above_hull_meV_per_atom": 3, "band_gap_eV": 2.02, "magnetic_order": "none"}, "notes_on_the_results": {"notes": ["Spin–orbit coupling doesn't change the gap in r²SCAN on this structure, and so is taken not to change HSE06's."]}, "run_times": {"this_property": ["HSE06 single point with band energies (8 atoms, 4×4×4 k-mesh, bands at 1 k-point): 9 s on 16 vCPUs (AMD EPYC).", "r²SCAN+SOC single point with band energies (8 atoms, 4×4×4 k-mesh, with a search for the band edges over many further k-points): 21 s on 16 vCPUs (Intel Xeon).", "Together these used 8.0 vCPU-minutes.", "Of these, the runs added for a study of the band edges with spin–orbit coupling (methods run: r²SCAN+SOC) used 5.6 vCPU-minutes.", "A calculation may also rest on runs that weren't added for it."]}}